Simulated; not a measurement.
{"formula": "Cu2NbGe", "space_group": "P4/mmm", "property": "Bader charges", "method": {"name": "r²SCAN, with Bader's analysis of the density", "program": "our DFT code", "known_error": "In our tests on over 100 crystals, our DFT code's and VASP's mean charges of an element differed by 0.01 e in the median, and by about 0.3 e at most, in perchlorates, where our DFT code's match a calculation with all the electrons."}, "notes": ["A Bader charge is not an oxidation state: in a salt it's usually smaller, and in an alloy it also counts how the atoms share the space.", "Our own script averages the atoms' charges, and gives any maximum of the density on a bond between two like atoms of a non-metal or metalloid to those atoms.", "Electrons between the atoms, as in an electride, count as an atom's unless the density has a maximum there."], "values": {"mean_charges_e": {"Cu": -0.25, "Nb": 1.05, "Ge": -0.55}, "mean_basin_volumes_Å3": {"Cu": 12.9, "Nb": 13.9, "Ge": 16.4}}, "structure": {"cell": {"a": 3.743, "c": 4.012}, "sites": [["Cu", "2e", 0, 0.5, 0.5], ["Nb", "1a", 0, 0, 0], ["Ge", "1c", 0.5, 0.5, 0]], "relaxed_in": "r²SCAN", "starting_structure": "a calculated one from the Alexandria database"}, "ground_state": {"method": "r²SCAN", "program": "our DFT code", "energy_above_hull_meV_per_atom": 124, "magnetic_order": "none"}, "run_times": {"this_property": ["Our DFT code, r²SCAN single point with Bader charges (4 atoms, 3,564 k-points): 28 s on 4 vCPUs (Intel Xeon)."]}}